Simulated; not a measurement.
{"formula": "AgNO3", "space_group": "Pbca", "property": "Seebeck coefficient against doping and temperature", "of": {"carriers": "holes"}, "method": {"name": "Boltzmann equation at a constant relaxation time, on r²SCAN's bands with spin–orbit coupling", "program": "The DFT code and BoltzTraP2 26.3.1", "known_error": "In our only tests with gaps over 1 eV in r²SCAN, on three oxides and TiCoSb, whose gaps reach 2.2 eV, it fell short of all 14 measured coefficients, typically by a third. Our checks add no k-points between the lines that a note describes, so a value can occasionally be off by several times what they show, above all where many bands cross near an edge, as in a supercell."}, "notes": ["Each mass is that of one parabolic band with as many holes and the same conductivity or Seebeck coefficient.", "The values without an axis are for grains of all orientations side by side.", "While one sign of carrier conducts, the coefficient depends on how the relaxation time changes with energy, and not on its length. The second set of values has scattering in proportion to the density of states, which in doped crystals missed measurements by more, nearly always falling short, and sometimes had the wrong sign.", "The highest power factor is sought among the dopings of 10¹⁷ to 10²¹ per cm³ that give the coefficient the carriers' own sign, and leave the Fermi level within 0.5 eV of the gap.", "Doping only moves the Fermi level in the static crystal's bands, which is crude at 10²¹ per cm³. Phonon drag and polarons are left out, and whether the crystal can be so doped or so heated isn't calculated.", "The remaining notes are on the crystal's structure and ground state.", "r²SCAN puts Cu's and Ag's filled d levels too high, so such a compound's gap is typically 0.8 to 1.5 eV too narrow, and can close."], "values": {"net_doping_per_cm3": [1e+18, 1e+19, 1e+20, 1e+21], "seebeck_coefficient_microvolt_per_K": {"300 K": [618, 421, 230, 72], "600 K": [712, 514, 317, 133], "900 K": [769, 571, 373, 183]}, "seebeck_coefficient_with_scattering_by_density_of_states_microvolt_per_K": {"300 K": [557, 359, 169, 10], "600 K": [649, 451, 254, 68], "900 K": [708, 510, 312, 120]}, "seebeck_coefficient_by_axis_microvolt_per_K": {"a": {"300 K": [612, 414, 223, 60], "600 K": [701, 503, 306, 121], "900 K": [758, 559, 362, 171]}, "b": {"300 K": [622, 424, 233, 72], "600 K": [714, 516, 319, 136], "900 K": [775, 576, 379, 190]}, "c": {"300 K": [620, 423, 232, 79], "600 K": [716, 517, 321, 137], "900 K": [771, 573, 375, 184]}}, "conductivity_over_relaxation_time_1e18_per_ohm_m_s": {"300 K": [0.0092, 0.092, 0.88, 6.2], "600 K": [0.0055, 0.055, 0.53, 4.0], "900 K": [0.0034, 0.034, 0.33, 2.8]}, "conductivity_over_relaxation_time_by_axis_1e18_per_ohm_m_s": {"a": {"300 K": [0.0068, 0.068, 0.65, 4.2], "600 K": [0.0038, 0.038, 0.36, 2.6], "900 K": [0.0022, 0.022, 0.22, 1.8]}, "b": {"300 K": [0.0079, 0.078, 0.76, 5.5], "600 K": [0.0048, 0.048, 0.46, 3.5], "900 K": [0.003, 0.03, 0.3, 2.5]}, "c": {"300 K": [0.013, 0.13, 1.2, 9.0], "600 K": [0.0079, 0.079, 0.76, 5.9], "900 K": [0.005, 0.05, 0.49, 4.1]}}, "fermi_level_below_the_valence_band_top_eV": {"300 K": [-0.12, -0.06, 0.0, 0.1], "600 K": [-0.32, -0.2, -0.08, 0.06], "900 K": [-0.55, -0.37, -0.19, 0.0]}, "conductivity_mass_in_electron_masses": {"300 K": [3.1, 3.1, 3.2, 4.5], "600 K": [5.1, 5.1, 5.3, 7.0], "900 K": [8.3, 8.3, 8.5, 10]}, "seebeck_mass_in_electron_masses": {"300 K": [2.6, 2.6, 2.7, 2.5], "600 K": [2.7, 2.7, 2.7, 2.6], "900 K": [2.8, 2.8, 2.8, 2.8]}, "highest_power_factor_over_relaxation_time_1e10_W_per_m_K2_s": {"300 K": 5.4, "600 K": 8.0, "900 K": 9.4}, "doping_at_that_power_factor_per_cm3": {"300 K": 3e+20, "600 K": 5e+20, "900 K": 9e+20}, "seebeck_coefficient_at_that_power_factor_microvolt_per_K": {"300 K": 158, "600 K": 186, "900 K": 189}, "gap_of_these_bands_eV": 2.38}, "structure": {"cell": {"a": 6.945, "b": 7.258, "c": 10.09}, "sites": [["Ag", "8c", 0.1113, 0.0253, 0.1199], ["N", "8c", 0.1251, 0.133, 0.4033], ["O", "8c", 0.0055, 0.2101, 0.3292], ["O", "8c", 0.1324, 0.1702, 0.5252], ["O", "8c", 0.2379, 0.0153, 0.356]], "relaxed_in": "r²SCAN", "starting_structure": "a measured one from the Crystallography Open Database"}, "ground_state": {"method": "r²SCAN", "program": "dft", "energy_above_hull_meV_per_atom": 0, "magnetic_order": "none"}, "notes_on_the_results": {"notes": ["The bands have a gap of 2.38 eV, against a gap of 2.40 eV without spin–orbit coupling.", "Within 0.3 eV of their top, the valence bands have maxima at Γ (one valley), at Γ (one valley, 0.16 eV lower), at the zone-boundary point k = (0.5, 0.5, 0) (one valley, 0.23 eV lower), at the zone-boundary point k = (0.5, 0, 0) (one valley, 0.24 eV lower) and further off at other points. Here k is in the reciprocal axes of the conventional cell. Valleys with a barrier of under 15 meV between them count as one. Where two bands cross, the interpolation can make the crossing look like a valley.", "The sums count the calculated bands' states within 1.2 eV of the band edges, with BoltzTraP2's limit on the Fermi function's argument (fd._FD_XMAX) set to 60. For the second set, our script finds the mean squared velocity at each energy in bins of 0.005 meV, on up to eight randomly shifted k-meshes.", "BoltzTraP2 interpolated the bands from 126 k-points that symmetry leaves distinct, and misses further points near the edges by about 3 meV. The crystal's lattice planes lie up to 10.1 Å apart, so each k-point near a band edge was put on a line of 12 across the zone, at right angles to those planes. As a check, the sums were repeated with lines of half as many, and with a Fourier series that is smoother from one line to the next, each time with other random shifts. That changes the given tables of Seebeck coefficients and conductivities by 5% or less, with a coefficient's size taken as at least 86 μV/K and at most 500."]}, "run_times": {"this_property": ["r²SCAN+SOC single point with band energies, 2 runs (40 atoms, 24 k-points): 67 s (bands at 24 k-points) and 82 s (bands at 34 k-points) on 16 vCPUs (Intel Xeon).", "r²SCAN+SOC single point with band energies (40 atoms, 24 k-points, bands at 98 k-points): 3.0 min on 16 vCPUs (Intel Xeon).", "BoltzTraP2, band interpolation and Boltzmann transport, 3 runs (40 atoms, 27 bands): from 21 s to 25 s (both of those: 126 irreducible k-points) on 4 vCPUs (AMD EPYC), summing to 69 s.", "BoltzTraP2, band interpolation and search for valleys (40 atoms, 27 bands, 34 irreducible k-points): 2 s on 4 vCPUs (AMD EPYC).", "Together these used 93 vCPU-minutes."]}}